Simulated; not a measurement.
{"formula": "MnNi2Cu", "space_group": "P4/mmm", "property": "magnetic ground state among collinear orders", "method": {"name": "r²SCAN", "program": "dft", "known_error": "On metals of V to Ni other than oxides and halides in our tests, it told rightly whether a magnet has a net moment or is an antiferromagnet in 82 of 96, made strong magnets' net moments 14% too large on average, and gave moments to 13 of 22 that have no magnetic order. Its competing phases and elements may have used any of our builds. Put on one zero, their energies agreed within 0.13 meV per atom in nine of ten, but about one magnetic run in fifty ended in another state."}, "notes": ["The moments are spins alone, and a site's is that within a sphere whose radius is about 0.4 of its atom's shortest bond.", "Moments that are too large can reverse the polarisation's sign, as they do in iron.", "In our tests r²SCAN made most magnetic metals' net moments too large, a few by over half. A weak moment can be several times too large, and even a large one may not be real."], "caution": "Some of these results are doubtful; see the notes after them.", "values": {"magnetic_order": "ferromagnetic", "kind_of_order_is_decided_in_this_method": true, "net_moment_μB_per_formula_unit": 4.86, "magnetisation_T": 1.23, "site_moments_μB": {"Mn": 3.58, "Ni": 0.72, "Cu": -0.05}, "spin_polarisation_at_fermi_level_percent": -32, "list_of_orders": [{"order": "parallel spins", "energy_meV_per_magnetic_atom": 0}, {"order": "spins opposed in none of the Mn–Mn pairs at 2.90 Å, none at 4.10 Å and half at 5.51 Å", "energy_meV_per_magnetic_atom": 13.6}, {"order": "spins opposed in none of the Mn–Mn pairs at 2.90 Å, none at 4.10 Å and all at 5.51 Å", "energy_meV_per_magnetic_atom": 25}, {"order": "spins opposed in all of the Mn–Mn pairs at 2.90 Å, none at 4.10 Å and all at 5.51 Å", "energy_meV_per_magnetic_atom": 53}]}, "structure": {"cell": {"a": 2.899, "c": 5.495}, "sites": [["Mn", "1a", 0, 0, 0], ["Ni", "2h", 0.5, 0.5, 0.2567], ["Cu", "1b", 0, 0, 0.5]], "relaxed_in": "r²SCAN", "starting_structure": "a calculated one from the Alexandria database"}, "ground_state": {"method": "r²SCAN", "program": "dft", "energy_above_hull_meV_per_atom": 68}, "notes_on_the_results": {"notes": ["By their coarse meshes of k-points, the list's energies can be several meV off.", "The polarisation is averaged over about 0.1 eV, and is negative since it favours the minority spin.", "The crystal's relaxation moved far from the starting structure.", "The crystal's relaxation began in space group Pmmm with 4 atoms in the primitive cell, and ended within 0.03 Å of the higher symmetry of space group P4/mmm.", "Another structure of this formula, one from Alexandria in space group P4/mmm too but with its atoms arranged differently, lies 27 meV per atom below the crystal.", "This is the lowest state found from 13 collinear starts. The list's distances and energies, per Mn or Ni atom, are from rougher runs with fewer k-points, on the structure relaxed from parallel spins. With the two compared states relaxed and with the full k-points, the best other state of this shape (spins opposed in none of the pairs at 2.90 Å, none at 4.10 Å and all at 5.51 Å) lies 24 meV per Mn or Ni atom higher. One opposed order ends in a cell of another shape, which differs from this one by a strain of up to 18%, and lies 18.3 meV per Mn or Ni atom above this state. That isn't a coupling of the spins. An order that turns over less often, as with two layers up and two down, or unevenly, as with one spin in four, lies closer to parallel spins, at +13.8 meV per Mn or Ni atom with the full k-points, but isn't counted as the best other state. The list leaves out further states, from +63 up."]}}